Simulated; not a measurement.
{"formula": "Ba3Sb2O7", "space_group": "I4/mmm", "property": "Bader charges", "method": {"name": "r²SCAN, with Bader's analysis of the density", "program": "our DFT code", "known_error": "In our tests on over 100 crystals, our DFT code's and VASP's mean charges of an element differed by 0.01 e in the median, and by about 0.3 e at most, in perchlorates, where our DFT code's match a calculation with all the electrons."}, "notes": ["Sites are numbered by element in the order of the structure's list, and are given only where an element's atoms differ by 0.05 e or more.", "A Bader charge is not an oxidation state: in a salt it's usually smaller, and in an alloy it also counts how the atoms share the space.", "Our own script averages the atoms' charges, and gives any maximum of the density on a bond between two like atoms of a non-metal or metalloid to those atoms.", "Electrons between the atoms, as in an electride, count as an atom's unless the density has a maximum there.", "The values leave out spin–orbit coupling."], "caution": "The crystal's structure or ground state is in some doubt; see the notes after the results.", "structure": {"cell": {"a": 4.244, "c": 21.911}, "sites": [["Ba", "2a", 0, 0, 0], ["Ba", "4e", 0, 0, 0.1857], ["Sb", "4e", 0, 0, 0.4008], ["O", "2b", 0, 0, 0.5], ["O", "4e", 0, 0, 0.3054], ["O", "8g", 0, 0.5, 0.0986]], "relaxed_in": "r²SCAN", "starting_structure": "a calculated one from the Alexandria database"}, "values": {"mean_charges_e": {"Ba": 1.58, "Sb": 2.4, "O": -1.36}, "charges_of_unlike_sites_e": {"Ba1": 1.61, "Ba2": 1.56, "O1": -1.33, "O2": -1.4, "O3": -1.35}, "mean_basin_volumes_Å3": {"Ba": 24.0, "Sb": 11.6, "O": 14.6}}, "ground_state": {"method": "r²SCAN", "program": "our DFT code", "energy_above_hull_meV_per_atom": 119, "magnetic_order": "none"}, "notes_on_the_results": {"notes": ["The remaining notes are on the crystal's structure and ground state.", "By the formula's charges, its Sb has a partly filled s shell, so in the real crystal those ions may split into two valences and open a gap. In our tests BaBiO₃, SrBiO₃ and BiO₂ were metals with one Bi site, but had gaps in lower forms with two."]}, "run_times": {"this_property": ["Our DFT code, r²SCAN single point with Bader charges (12 atoms, 512 k-points): 20 s on 4 vCPUs (AMD EPYC)."]}}